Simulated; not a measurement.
{"formula": "MgCoIn4", "space_group": "I4/mcm", "property": "magnetic moments under pressure", "method": {"name": "r²SCAN, from cells of slightly less and more volume with the shape and atoms relaxed, at 0 K", "program": "dft", "known_error": "In our tests of r²SCAN on three strongly magnetic metals, the net moment's fall with pressure was within 12% of the measured one in two of them, but three times too small in YFe₂, and in 29 crystals whose d ln m/d ln V was 1 or more, another meta-GGA found no magnetic order in half, and typically differed by a factor of two in the rest."}, "notes": ["The remaining notes are on the crystal's structure and ground state.", "r²SCAN puts the magnetic metals Cr, Fe and Co too low in energy beside many of their compounds, so one that has been made can seem unstable, most of all where that element is among its competing phases.", "r²SCAN can give a metal moments that are too large, or that the real one lacks, and can choose the wrong order."], "caution": "Some of these results are doubtful; see the notes after them.", "values": {"log_moment_slope_with_log_volume": 2.93, "hydrostatic_bulk_modulus_GPa": 55.9}, "structure": {"cell": {"a": 6.8, "c": 11.047}, "sites": [["Mg", "4c", 0, 0, 0], ["Co", "4a", 0, 0, 0.25], ["In", "16l", 0.1605, 0.6605, 0.1426]], "relaxed_in": "r²SCAN", "starting_structure": "a calculated one, made by putting other elements into a structure from the Materials Project or the Crystallography Open Database and relaxing it with the learned potential PET-OMat"}, "ground_state": {"method": "r²SCAN", "program": "dft", "energy_above_hull_meV_per_atom": 71, "magnetic_order": "antiferromagnetic"}, "notes_on_the_results": {"notes": ["With 2% less and more volume (steps of 0.02 in ln V), and the shape and atoms relaxed, in the same magnetic order, the pressure changes by +1.17 and −1.06 GPa, which is a bulk modulus of 55.9 GPa. Each 1% of volume changes a by 0.36% and c by 0.28%.", "The integral of the spin density's size, which is 0.28 μB per atom, changes by −6.23% when squeezed and by +5.50% when stretched, so d ln m/d ln V is 2.93.", "Its elastic constants didn't settle whether the structure is mechanically stable, and these results are for it with its symmetry kept."]}, "run_times": {"this_property": ["r²SCAN relaxation in a fixed cell, 7 runs (24 atoms, 192 k-points, spin-polarised): from 42 s (2 steps) to 4.7 min (3 steps) on 16 vCPUs, summing to 14 min."]}}